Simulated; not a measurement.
{"formula": "Y2AgIn8", "space_group": "P4/mmm", "property": "plasma frequency and Fermi velocity", "method": {"name": "r²SCAN", "program": "The DFT code and BoltzTraP2 26.3.1", "known_error": "In our tests on 28 metals, its plasma frequencies missed the measured ones by 13% in the median and were mostly too high, most of all in the magnets Fe and FeSn, at 1.7 and 2.6 times the measured."}, "notes": ["BoltzTraP2 interpolated the bands from 1260 irreducible k-points. The sums over the Fermi surface are at 300 K, without spin–orbit coupling. The plasma frequency is Drude's, unscreened. All electrons are taken to have one mean free path λ, which isn't calculated. Correlations that make electrons heavier are left out."], "structure": {"cell": {"a": 4.749, "c": 11.987}, "sites": [["Y", "2g", 0, 0, 0.3154], ["Ag", "1a", 0, 0, 0], ["In", "2e", 0, 0.5, 0.5], ["In", "2h", 0.5, 0.5, 0.3103], ["In", "4i", 0, 0.5, 0.1307]], "relaxed_in": "r²SCAN", "starting_structure": "a calculated one from the Alexandria database"}, "values": {"plasma_frequency_eV": 4.76, "rms_fermi_velocity_1e5_m_per_s": 7.62, "resistivity_times_mean_free_path_1e-16_ohm_m2": 17.7, "lowest_plasma_frequency_eV": 3.88, "highest_plasma_frequency_eV": 5.14, "resistivity_times_mean_free_path_along_best_axis_1e-16_ohm_m2": 15.8, "resistivity_times_mean_free_path_along_worst_axis_1e-16_ohm_m2": 23.5}, "ground_state": {"method": "r²SCAN", "program": "dft", "energy_above_hull_meV_per_atom": 24, "magnetic_order": "none"}, "notes_on_the_results": {"notes": ["The plasma frequency is 5.14 eV in the ab plane and 3.88 along c, with a root mean square of 4.76. On their own k-mesh, these sums have 0.37 states per eV and atom at the Fermi level.", "The resistivity times λ is 15.8 × 10⁻¹⁶ Ω m² in the ab plane and 23.5 along c, with a harmonic mean of 17.7."]}, "run_times": {"this_property": ["r²SCAN single point with band energies (11 atoms, 196 k-points, bands at 40 k-points): 18 s on 4 vCPUs (AMD EPYC).", "r²SCAN single point with band energies, 8 runs (11 atoms, 196 k-points): from 8 s (bands at 90 k-points) to 33 s (bands at 1,260 k-points) on 16 vCPUs (AMD EPYC), summing to 2.5 min.", "BoltzTraP2, band interpolation and Boltzmann transport, 5 runs (11 atoms, 6 bands): from 6 s (40 irreducible k-points) to 17 s (1,260 irreducible k-points) on 4 vCPUs (AMD EPYC), summing to 51 s.", "Together these used 45 vCPU-minutes."]}}